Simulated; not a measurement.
{"material": "amorphous SiO₂ on monolayer MoTe₂", "family": "amorphous insulators on monolayer channels", "design": {"channel": "MoTe2", "host": "Si", "guest": null, "share": 0.2, "nitrogen": 0}, "what": "one periodic stack of amorphous SiO₂ and monolayer MoTe₂, with two interfaces", "formula": "Mo12H8O110Si53Te24", "method": "A stack is periodic, with one perfect trigonal prismatic sheet of 12 formula units between the two faces of a film of the insulator. The film was melted and quenched alone by the learned potential PET-MAD, with every mass set to 25 u, and four hydrogens on each face, which extra anions balance (two H₂O in an oxide). Restraints kept it within 21 Å, the anions apart, and each hydrogen on an anion near its face. That potential, with D3's dispersion, laid the sheet on the film and set the stack's height. Then r²SCAN+rVV10 relaxed its atoms for up to about eight steps at Γ, and r²SCAN at one other k-point lined up the sheet and the film's middle by the potentials at their atoms. The insulator's edges are medians over 6 cells of the glass alone, which PET-MAD quenched and r²SCAN relaxed. They are from PBE0 with 1/ε∞ of exact exchange, in one snapshot of PET-MAD's zero-point and 300 K vibrations. The sheet is cut from the 2H crystal, as r²SCAN+rVV10 relaxes that. Its edges are the free sheet's in HSE06, each moved as spin–orbit coupling moves r²SCAN's. The code is our DFT code, but for the crystal, the spin–orbit shifts and the glass's ε∞, which are VASP's.", "check_against_measurements": {"summary": "This method failed its check, against 20 barriers for holes by photoemission on MoS₂ and WS₂ of one or more layers. A change of insulator was 1.31 eV off (root mean square), where 0.5 was allowed and predicting no change gives 1.28. The values were 1.0 eV off, and the worst, one each of TiO₂ and ZnO, 2.5 eV. Three changes of channel on silica were 0.95 eV off, against 0.57. Six conduction edges by internal photoemission were from 0.4 eV too low to 1.4 eV too high. These figures are from before hydrogen was tethered to the anions in the melt. The channel's gap, which the barrier for electrons subtracts, is unchecked, as are the density, the permittivity and the bonds.", "properties": {}}, "caveats": ["The barriers rest on the dipoles of the film's faces, which the potential and the assumed amount of hydrogen set, and the standard errors leave that out. The potential feels no long-range field, and nothing keeps a film unpolarised. So a stack's barriers are for the film's middle, between faces whose own can differ by 2 eV. An insulator that is grown on a sheet may meet it quite differently, and its screening of the sheet's gap isn't included.", "A stack has a gap if r²SCAN gives it over 0.3 eV at its one k-point. The others are averaged in, and the mean is unsound if they are the majority.", "By our own rule, a cell is partly crystallised if its cations' strongest Bragg peak is over half a perfect crystal's. Glassy ones have 0.15 to 0.4 of it, and some lie between.", "The hybrid's gaps of these glasses can miss those of real films by about 2 eV either way. Silica's is 9.9 eV against a measured 8.9 (Afanas'ev and Stesmans, 2000).", "The quick quench leaves defects in some films, such as molecules of water, or silicon with under four anions."], "against_photoemission": "In this design's estimate for four sheets, against channels of more than one layer, the insulator's conduction edge over the channel's valence edge is 0.44 eV below one group's measured value.", "this_stack": {"electron_barrier_ev": 2.131, "hole_barrier_ev": 6.326, "r2scan_gap_at_one_k_point_ev": 0.975}, "mean_of_all_stacks": {"electron_barrier_ev": 2.482, "hole_barrier_ev": 5.974, "percent_with_a_gap": 100.0}, "partly_crystallised": false, "strongest_bragg_peak_of_the_cations": 0.17, "closest_pair_across_without_hydrogen": {"atoms": "Te–O", "angstrom": 3.16}, "hydrogens_on_no_anion": 0, "oxygens_with_two_or_more_hydrogens": 0, "silicons_with_under_four_anions": 1, "quench_ps": 13.8, "structure_from_learned_potential": {"lattice_angstrom": [[12.271, 0.0, 0.0], [-6.135, 10.627, 0.0], [0.0, 0.0, 28.874]], "sites_fractional": [["Mo", 0.1722, 0.6838, 0.0661], ["Te", 0.8391, 0.3495, 0.004], ["Te", 0.8382, 0.3487, 0.1282], ["Mo", 0.339, 0.0169, 0.0658], ["Te", 0.0046, 0.6823, 0.0039], ["Te", 0.0053, 0.6829, 0.1284], ["Mo", 0.1697, 0.1821, 0.0671], ["Te", 0.8377, 0.8496, 0.0038], ["Te", 0.8382, 0.8496, 0.1285], ["Mo", 0.3383, 0.5183, 0.0657], ["Te", 0.0055, 0.1829, 0.0038], ["Te", 0.004, 0.1831, 0.1291], ["Mo", 0.5052, 0.8497, 0.0654], ["Te", 0.1713, 0.5171, 0.0038], ["Te", 0.1721, 0.5172, 0.1283], ["Mo", 0.5051, 0.3493, 0.0669], ["Te", 0.1708, 0.0164, 0.0042], ["Te", 0.1709, 0.014, 0.1279], ["Mo", 0.6717, 0.6836, 0.0664], ["Te", 0.3362, 0.347, 0.0057], ["Te", 0.3386, 0.353, 0.1276], ["Mo", 0.8388, 0.0167, 0.0663], ["Te", 0.5053, 0.6826, 0.0032], ["Te", 0.5051, 0.6838, 0.1281], ["Mo", 0.6713, 0.183, 0.066], ["Te", 0.3381, 0.8495, 0.0034], ["Te", 0.3399, 0.8511, 0.1277], ["Mo", 0.8388, 0.5159, 0.0665], ["Te", 0.505, 0.1836, 0.0038], ["Te", 0.5051, 0.1826, 0.1286], ["Mo", 0.0037, 0.8487, 0.066], ["Te", 0.6716, 0.5164, 0.0049], ["Te", 0.6722, 0.5165, 0.1287], ["Mo", 0.0057, 0.3498, 0.0662], ["Te", 0.6724, 0.0165, 0.0036], ["Te", 0.671, 0.0162, 0.128], ["O", 0.837, 0.9281, 0.5573], ["Si", 0.4798, 0.2097, 0.3845], ["O", 0.6439, 0.8629, 0.7401], ["O", 0.0787, 0.1836, 0.4562], ["O", 0.2939, 0.9258, 0.4793], ["O", 0.3952, 0.4247, 0.6611], ["Si", 0.9579, 0.0521, 0.6844], ["O", 0.105, 0.8976, 0.7428], ["Si", 0.6061, 0.4442, 0.5122], ["O", 0.9354, 0.8517, 0.291], ["Si", 0.6682, 0.8795, 0.3294], ["Si", 0.3606, 0.2396, 0.2686], ["O", 0.93, 0.5385, 0.5955], ["O", 0.3174, 0.2079, 0.2149], ["O", 0.1265, 0.5143, 0.5766], ["Si", 0.6086, 0.614, 0.4743], ["O", 0.1924, 0.8375, 0.5586], ["Si", 0.6145, 0.9992, 0.4844], ["Si", 0.9259, 0.0724, 0.5752], ["O", 0.4931, 0.2437, 0.2725], ["O", 0.7187, 0.3129, 0.6085], ["Si", 0.7625, 0.6638, 0.8074], ["O", 0.2317, 0.7477, 0.2355], ["O", 0.7211, 0.7437, 0.4956], ["O", 0.9946, 0.086, 0.2954], ["O", 0.2189, 0.8387, 0.7927], ["O", 0.3925, 0.2993, 0.5883], ["Si", 0.3681, 0.7094, 0.8412], ["O", 0.6076, 0.4584, 0.8913], ["O", 0.3636, 0.6073, 0.8788], ["Si", 0.0776, 0.3159, 0.856], ["Si", 0.6001, 0.397, 0.8395], ["O", 0.1571, 0.8557, 0.2925], ["Si", 0.7444, 0.0141, 0.7462], ["Si", 0.9705, 0.8769, 0.7556], ["O", 0.8818, 0.1065, 0.4044], ["Si", 0.3714, 0.2322, 0.5388], ["O", 0.1042, 0.1557, 0.6945], ["Si", 0.7508, 0.3617, 0.3775], ["O", 0.8127, 0.339, 0.7812], ["O", 0.5002, 0.1182, 0.3486], ["O", 0.0605, 0.1481, 0.5477], ["O", 0.8457, 0.0741, 0.7039], ["O", 0.2946, 0.35, 0.7406], ["O", 0.8604, 0.4976, 0.3954], ["O", 0.5328, 0.6448, 0.4356], ["O", 0.6484, 0.6858, 0.7922], ["O", 0.508, 0.2943, 0.5131], ["O", 0.9525, 0.6609, 0.2568], ["Si", 0.715, 0.851, 0.5255], ["O", 0.386, 0.815, 0.5846], ["Si", 0.2911, 0.9607, 0.4258], ["O", 0.3458, 0.6675, 0.3988], ["Si", 0.0267, 0.8696, 0.4484], ["O", 0.6095, 0.972, 0.333], ["O", 0.3429, 0.999, 0.7217], ["O", 0.563, 0.2243, 0.7586], ["O", 0.2017, 0.2983, 0.3417], ["O", 0.9996, 0.1616, 0.8582], ["O", 0.0417, 0.485, 0.6634], ["O", 0.57, 0.3637, 0.6545], ["O", 0.2299, 0.644, 0.8187], ["O", 0.2349, 0.1351, 0.2981], ["Si", 0.0612, 0.5628, 0.6172], ["O", 0.8719, 0.7316, 0.769], ["O", 0.4145, 0.2901, 0.3664], ["Si", 0.1561, 0.6899, 0.7838], ["O", 0.3735, 0.4106, 0.9067], ["O", 0.6779, 0.0992, 0.7482], ["O", 0.8139, 0.7212, 0.8588], ["O", 0.5791, 0.7888, 0.5536], ["Si", 0.3562, 0.3712, 0.342], ["Si", 0.6415, 0.2847, 0.2766], ["O", 0.0082, 0.5784, 0.7956], ["Si", 0.2685, 0.8321, 0.6032], ["Si", 0.4226, 0.3157, 0.6438], ["O", 0.4754, 0.6032, 0.7284], ["O", 0.478, 0.8784, 0.4974], ["O", 0.8022, 0.264, 0.386], ["O", 0.1654, 0.7051, 0.6285], ["Si", 0.2165, 0.9427, 0.5211], ["Si", 0.8017, 0.4244, 0.573], ["O", 0.8043, 0.913, 0.3536], ["O", 0.2546, 0.7187, 0.3248], ["Si", 0.9752, 0.6416, 0.3958], ["O", 0.6607, 0.5168, 0.4615], ["O", 0.7152, 0.9511, 0.4893], ["O", 0.2492, 0.5066, 0.6937], ["O", 0.1137, 0.6505, 0.4009], ["Si", 0.2504, 0.9808, 0.7664], ["O", 0.9423, 0.9357, 0.4401], ["O", 0.1435, 0.3825, 0.907], ["Si", 0.2145, 0.512, 0.5383], ["Si", 0.8049, 0.2125, 0.5252], ["Si", 0.7977, 0.164, 0.4232], ["Si", 0.9655, 0.0841, 0.8087], ["Si", 0.3571, 0.4734, 0.7081], ["Si", 0.7, 0.241, 0.7479], ["O", 0.4639, 0.3279, 0.8123], ["O", 0.3124, 0.9535, 0.6339], ["O", 0.9774, 0.9594, 0.802], ["O", 0.8608, 0.2238, 0.4732], ["O", 0.7204, 0.4786, 0.548], ["Si", 0.2579, 0.7242, 0.381], ["O", 0.2825, 0.2629, 0.5064], ["O", 0.7182, 0.3729, 0.233], ["Si", 0.5368, 0.0413, 0.3118], ["O", 0.8218, 0.0412, 0.7947], ["O", 0.6178, 0.3087, 0.4051], ["Si", 0.2664, 0.8191, 0.2856], ["O", 0.0412, 0.415, 0.7478], ["Si", 0.1415, 0.2373, 0.5055], ["O", 0.3647, 0.0593, 0.8093], ["O", 0.7082, 0.5118, 0.8101], ["O", 0.6346, 0.1484, 0.276], ["Si", 0.1841, 0.2035, 0.7436], ["O", 0.4075, 0.9391, 0.2862], ["Si", 0.0041, 0.7692, 0.2971], ["Si", 0.5589, 0.7222, 0.7635], ["O", 0.9697, 0.7045, 0.3474], ["O", 0.3409, 0.6348, 0.5251], ["O", 0.4056, 0.8373, 0.8695], ["O", 0.8452, 0.3565, 0.5353], ["O", 0.0754, 0.0793, 0.3752], ["O", 0.1656, 0.3847, 0.512], ["O", 0.3913, 0.3781, 0.2871], ["O", 0.9484, 0.0568, 0.6284], ["O", 0.4093, 0.506, 0.3651], ["O", 0.3425, 0.1747, 0.6657], ["Si", 0.2856, 0.4552, 0.8813], ["O", 0.5289, 0.1315, 0.6584], ["O", 0.8614, 0.1578, 0.5637], ["O", 0.0802, 0.9104, 0.501], ["O", 0.2405, 0.1188, 0.7622], ["O", 0.3015, 0.081, 0.5432], ["O", 0.53, 0.5245, 0.5195], ["O", 0.5943, 0.2602, 0.8461], ["Si", 0.9617, 0.4279, 0.7908], ["Si", 0.1296, 0.5178, 0.7098], ["Si", 0.4477, 0.7838, 0.5414], ["O", 0.9904, 0.3692, 0.8366], ["O", 0.0705, 0.1931, 0.7763], ["O", 0.9226, 0.9187, 0.7092], ["O", 0.3855, 0.1102, 0.4221], ["O", 0.2201, 0.3854, 0.8323], ["O", 0.6467, 0.0606, 0.4328], ["O", 0.1488, 0.9274, 0.4139], ["O", 0.7156, 0.3638, 0.323], ["Si", 0.1257, 0.1499, 0.3263], ["O", 0.7358, 0.3065, 0.6969], ["Si", 0.8772, 0.9407, 0.3028], ["O", 0.7385, 0.8973, 0.2773], ["O", 0.9552, 0.7191, 0.438], ["O", 0.3269, 0.8731, 0.3947], ["Si", 0.9904, 0.0751, 0.4188], ["Si", 0.4788, 0.2002, 0.8052], ["Si", 0.4627, 0.6437, 0.3873], ["O", 0.1757, 0.6575, 0.7302], ["Si", 0.6375, 0.2783, 0.6557], ["Si", 0.3801, 0.0643, 0.6723], ["O", 0.5597, 0.7455, 0.35], ["O", 0.4671, 0.7346, 0.8002], ["O", 0.653, 0.1132, 0.5215], ["H", 0.2276, 0.162, 0.2106], ["H", 0.0179, 0.6673, 0.2365], ["H", 0.7863, 0.4557, 0.2411], ["H", 0.2784, 0.7081, 0.2258], ["H", 0.7732, 0.6607, 0.8831], ["H", 0.4622, 0.4497, 0.8988], ["H", 0.3888, 0.8962, 0.8531], ["H", 0.5927, 0.3986, 0.9156]]}, "structure_after_r2scan": {"lattice_angstrom": [[12.271, 0.0, 0.0], [-6.135, 10.627, 0.0], [0.0, 0.0, 28.874]], "sites_fractional": [["Mo", 0.1521, 0.7613, 0.0639], ["Te", 0.821, 0.4293, 0.0012], ["Te", 0.8214, 0.4288, 0.1252], ["Mo", 0.321, 0.0958, 0.0635], ["Te", 0.9861, 0.7613, 0.0012], ["Te", 0.9859, 0.7601, 0.1266], ["Mo", 0.1511, 0.262, 0.0643], ["Te", 0.8182, 0.9271, 0.0023], ["Te", 0.8196, 0.9278, 0.1269], ["Mo", 0.3201, 0.598, 0.065], ["Te", 0.9844, 0.2594, 0.0015], ["Te", 0.9858, 0.2623, 0.1267], ["Mo", 0.487, 0.9287, 0.0643], ["Te", 0.1545, 0.5959, 0.0013], ["Te", 0.1512, 0.5943, 0.1262], ["Mo", 0.4869, 0.4284, 0.0645], ["Te", 0.1519, 0.0948, 0.0018], ["Te", 0.152, 0.0936, 0.1248], ["Mo", 0.6518, 0.7613, 0.065], ["Te", 0.3192, 0.4311, 0.0038], ["Te", 0.3194, 0.4293, 0.1266], ["Mo", 0.8194, 0.0946, 0.0646], ["Te", 0.4866, 0.762, 0.002], ["Te", 0.4861, 0.7632, 0.1275], ["Mo", 0.6547, 0.2615, 0.0634], ["Te", 0.3201, 0.9279, 0.0016], ["Te", 0.3196, 0.9292, 0.1259], ["Mo", 0.8201, 0.5958, 0.0638], ["Te", 0.4878, 0.2628, 0.0017], ["Te", 0.4898, 0.2614, 0.1257], ["Mo", 0.9847, 0.9256, 0.0641], ["Te", 0.6523, 0.596, 0.0022], ["Te", 0.6533, 0.5942, 0.1268], ["Mo", 0.9875, 0.4279, 0.0633], ["Te", 0.6536, 0.0937, 0.0015], ["Te", 0.6533, 0.0959, 0.1266], ["O", 0.8381, 0.9142, 0.5584], ["Si", 0.4833, 0.1926, 0.3889], ["O", 0.6487, 0.8425, 0.7393], ["O", 0.0873, 0.17, 0.4555], ["O", 0.288, 0.8983, 0.4812], ["O", 0.4026, 0.4061, 0.6624], ["Si", 0.9648, 0.0352, 0.6849], ["O", 0.1104, 0.8763, 0.7437], ["Si", 0.6082, 0.4283, 0.5137], ["O", 0.9442, 0.8457, 0.2936], ["Si", 0.6708, 0.8643, 0.3316], ["Si", 0.3671, 0.2389, 0.2685], ["O", 0.9326, 0.5202, 0.5963], ["O", 0.3306, 0.2424, 0.2156], ["O", 0.129, 0.4978, 0.5762], ["Si", 0.6103, 0.5993, 0.4769], ["O", 0.1848, 0.8196, 0.5609], ["Si", 0.6203, 0.9837, 0.4831], ["Si", 0.9295, 0.0582, 0.5759], ["O", 0.4912, 0.2261, 0.2736], ["O", 0.7226, 0.2926, 0.6081], ["Si", 0.7661, 0.6422, 0.8067], ["O", 0.2536, 0.742, 0.234], ["O", 0.7252, 0.7269, 0.4984], ["O", 0.9957, 0.0768, 0.2972], ["O", 0.2251, 0.8168, 0.7928], ["O", 0.3965, 0.2795, 0.5896], ["Si", 0.3741, 0.6831, 0.8422], ["O", 0.6166, 0.4389, 0.8918], ["O", 0.3745, 0.5777, 0.8765], ["Si", 0.0814, 0.2945, 0.8563], ["Si", 0.607, 0.3765, 0.8406], ["O", 0.1579, 0.8369, 0.2901], ["Si", 0.7488, 0.9935, 0.7464], ["Si", 0.9758, 0.8565, 0.7559], ["O", 0.8932, 0.1, 0.4032], ["Si", 0.3746, 0.2139, 0.5398], ["O", 0.1118, 0.1385, 0.6939], ["Si", 0.7524, 0.3482, 0.3788], ["O", 0.8166, 0.3193, 0.7812], ["O", 0.5034, 0.1032, 0.3524], ["O", 0.0621, 0.1307, 0.547], ["O", 0.8512, 0.0549, 0.7042], ["O", 0.2989, 0.3298, 0.7413], ["O", 0.8625, 0.4848, 0.3962], ["O", 0.5352, 0.6359, 0.4397], ["O", 0.6513, 0.6625, 0.7908], ["O", 0.5113, 0.2781, 0.514], ["O", 0.941, 0.6446, 0.2577], ["Si", 0.7176, 0.8363, 0.5262], ["O", 0.385, 0.802, 0.5817], ["Si", 0.2948, 0.9428, 0.4282], ["O", 0.3471, 0.6522, 0.3993], ["Si", 0.0305, 0.8571, 0.448], ["O", 0.6099, 0.955, 0.3355], ["O", 0.3481, 0.9779, 0.722], ["O", 0.5668, 0.2033, 0.7578], ["O", 0.207, 0.2856, 0.3441], ["O", 0.0032, 0.1399, 0.858], ["O", 0.0448, 0.4646, 0.6635], ["O", 0.576, 0.3436, 0.6548], ["O", 0.2369, 0.6203, 0.8185], ["O", 0.239, 0.129, 0.2959], ["Si", 0.0642, 0.5439, 0.6178], ["O", 0.8752, 0.7108, 0.768], ["O", 0.4128, 0.2691, 0.3723], ["Si", 0.1631, 0.668, 0.7846], ["O", 0.3728, 0.3706, 0.9028], ["O", 0.6826, 0.0789, 0.7482], ["O", 0.8186, 0.7038, 0.8572], ["O", 0.5798, 0.7754, 0.5529], ["Si", 0.3614, 0.3555, 0.3472], ["Si", 0.6402, 0.2701, 0.2783], ["O", 0.0145, 0.5577, 0.7962], ["Si", 0.2676, 0.8144, 0.6033], ["Si", 0.4285, 0.2965, 0.645], ["O", 0.4761, 0.5849, 0.7284], ["O", 0.4823, 0.8635, 0.4949], ["O", 0.8078, 0.2534, 0.3867], ["O", 0.1694, 0.686, 0.629], ["Si", 0.2141, 0.9234, 0.5223], ["Si", 0.8044, 0.4068, 0.5735], ["O", 0.8079, 0.9011, 0.3558], ["O", 0.2562, 0.7054, 0.3249], ["Si", 0.9783, 0.6281, 0.3952], ["O", 0.6613, 0.5018, 0.4631], ["O", 0.7196, 0.9339, 0.4883], ["O", 0.2502, 0.4817, 0.693], ["O", 0.1162, 0.6362, 0.4012], ["Si", 0.2562, 0.9599, 0.767], ["O", 0.9468, 0.9236, 0.4393], ["O", 0.1507, 0.3627, 0.906], ["Si", 0.2171, 0.4964, 0.5379], ["Si", 0.8092, 0.1973, 0.5252], ["Si", 0.8055, 0.1525, 0.4228], ["Si", 0.969, 0.0619, 0.8091], ["Si", 0.3603, 0.453, 0.7088], ["Si", 0.7046, 0.2206, 0.748], ["O", 0.4709, 0.3083, 0.8126], ["O", 0.3144, 0.9356, 0.6341], ["O", 0.9821, 0.9377, 0.8024], ["O", 0.8667, 0.2082, 0.4735], ["O", 0.7227, 0.462, 0.5493], ["Si", 0.2604, 0.7097, 0.3807], ["O", 0.2863, 0.2462, 0.5078], ["O", 0.7165, 0.3572, 0.235], ["Si", 0.5392, 0.0274, 0.3147], ["O", 0.8252, 0.0181, 0.7947], ["O", 0.6221, 0.2935, 0.4086], ["Si", 0.2714, 0.8052, 0.2843], ["O", 0.0439, 0.3924, 0.7479], ["Si", 0.1457, 0.2213, 0.5055], ["O", 0.3698, 0.0401, 0.8094], ["O", 0.7131, 0.4907, 0.8099], ["O", 0.6373, 0.1355, 0.2797], ["Si", 0.1887, 0.1828, 0.7439], ["O", 0.41, 0.9278, 0.2894], ["Si", 0.0057, 0.7556, 0.2963], ["Si", 0.5631, 0.7029, 0.7637], ["O", 0.9739, 0.6893, 0.3465], ["O", 0.3415, 0.6204, 0.524], ["O", 0.4061, 0.805, 0.8733], ["O", 0.8469, 0.3411, 0.5344], ["O", 0.0822, 0.0644, 0.3744], ["O", 0.17, 0.3686, 0.5123], ["O", 0.407, 0.3728, 0.2939], ["O", 0.9545, 0.0421, 0.6287], ["O", 0.4136, 0.4882, 0.3724], ["O", 0.3483, 0.156, 0.667], ["Si", 0.2915, 0.4258, 0.8798], ["O", 0.533, 0.1107, 0.6578], ["O", 0.8663, 0.145, 0.5644], ["O", 0.0804, 0.8963, 0.5012], ["O", 0.2447, 0.0979, 0.7621], ["O", 0.3047, 0.0626, 0.5431], ["O", 0.5324, 0.5085, 0.5219], ["O", 0.6013, 0.2393, 0.8454], ["Si", 0.9658, 0.4068, 0.7913], ["Si", 0.1325, 0.4952, 0.7101], ["Si", 0.4488, 0.7699, 0.5394], ["O", 0.993, 0.3467, 0.8368], ["O", 0.0711, 0.1684, 0.7751], ["O", 0.9314, 0.9019, 0.7093], ["O", 0.3939, 0.0918, 0.4275], ["O", 0.2212, 0.3589, 0.8308], ["O", 0.6553, 0.0467, 0.4319], ["O", 0.1552, 0.9163, 0.4149], ["O", 0.712, 0.3495, 0.3253], ["Si", 0.1304, 0.1394, 0.3257], ["O", 0.7411, 0.2848, 0.6966], ["Si", 0.8807, 0.9303, 0.3045], ["O", 0.7405, 0.8827, 0.2798], ["O", 0.959, 0.7069, 0.4372], ["O", 0.3306, 0.8575, 0.3961], ["Si", 0.998, 0.0632, 0.4177], ["Si", 0.4851, 0.1808, 0.8053], ["Si", 0.4656, 0.6294, 0.3903], ["O", 0.1807, 0.635, 0.7305], ["Si", 0.6425, 0.2573, 0.6558], ["Si", 0.3849, 0.0449, 0.6729], ["O", 0.5643, 0.7293, 0.353], ["O", 0.4747, 0.7188, 0.8007], ["O", 0.6579, 0.0961, 0.5209], ["H", 0.2537, 0.1752, 0.2024], ["H", 0.9595, 0.6707, 0.2256], ["H", 0.79, 0.437, 0.242], ["H", 0.3231, 0.7469, 0.2169], ["H", 0.7771, 0.6492, 0.8831], ["H", 0.4634, 0.4167, 0.8992], ["H", 0.3912, 0.867, 0.8586], ["H", 0.6024, 0.3823, 0.9175]]}, "definitions": "The barrier for holes is the channel's valence edge less the insulator's, and that for electrons is the insulator's conduction edge less the channel's. By our own rule, the glass's valence edge passes over one filled level for every 20 anions, which in oxides usually puts it 0.2 to 0.7 eV under the highest, and with nitrogen can put it further. Its conduction edge passes over up to as many empty levels that are spread over fewer than ten atoms.", "run_times": ["r²SCAN and HSE06 on the channel in our DFT code, 2 runs (3 to 12 atoms): 17 to 235 s each on 16 vCPUs (AMD EPYC, Intel Xeon).", "melt, quench and vibrations of the glass with PET-MAD, 6 runs (117 atoms): 2,438 to 2,602 s each on 4 vCPUs (AMD EPYC).", "r²SCAN relaxation of the glass in our DFT code, 6 runs (117 atoms): 114 to 294 s each on 16 vCPUs (AMD EPYC, Intel Xeon).", "levels of the glass in our DFT code, once with HSE06 and twice with dielectric-dependent PBE0, 6 runs (117 atoms): 205 to 374 s each on 16 vCPUs (AMD EPYC, Intel Xeon).", "melt and quench of the film with PET-MAD, 16 runs (171 atoms): 975 to 2,880 s each on 4 vCPUs (AMD EPYC, Intel Xeon).", "relaxation of the sheet on the film with PET-MAD and D3, 16 runs (207 atoms): 153 to 1,150 s each on 4 vCPUs (AMD EPYC, Intel Xeon).", "r²SCAN+rVV10 relaxation of the stack in our DFT code, 16 runs (207 atoms): 90 to 247 s each on 16 vCPUs (AMD EPYC, Intel Xeon)."]}